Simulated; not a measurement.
{"formula": "Li2PbO3", "space_group": "C2/c", "property": "lattice thermal conductivity", "of": {"temperature_K": 600}, "method": {"name": "the phonons' Boltzmann equation with three-phonon, four-phonon and isotope scattering, and wave-like tunnelling between branches, on forces from r²SCAN", "program": "The DFT code, phono3py 4.13 and FourPhonon 1.3, with our own scripts for the force constants", "known_error": "In our tests near 300 K, some in PBEsol, crystals that were too anharmonic for this method or had imaginary modes came out at 0.3 to 4 times the measured value."}, "notes": ["The crystal is taken as perfectly ordered, and any mixing of its elements on one kind of site, as in a solid solution, would usually lower the conductivity, and greatly if their masses differ widely.", "An element's sites are numbered in the order in which the structure lists them.", "Wavevectors q are in the reciprocal axes of the conventional cell.", "The vibrations are calculated without spin–orbit coupling, which can shift them with such heavy atoms.", "The remaining notes are on the crystal's structure and ground state.", "The gap in r²SCAN is typically 20 to 30% too narrow, by our tests."], "caution": "Some of these results are doubtful; see the notes after them.", "structure": {"cell": {"a": 5.398, "b": 9.28, "c": 5.464, "beta": 110.57}, "sites": [["Li", "4e", 0, 0.2425, 0.25], ["Li", "4e", 0, 0.9194, 0.25], ["Pb", "4e", 0, 0.5895, 0.25], ["O", "4c", 0.25, 0.25, 0], ["O", "8f", 0.2427, 0.4205, 0.5098]], "relaxed_in": "r²SCAN", "starting_structure": "a calculated one from the Materials Project"}, "values": {"conductivity_W_per_m_K": null}, "ground_state": {"method": "r²SCAN", "program": "dft", "energy_above_hull_meV_per_atom": 0, "magnetic_order": "none"}, "notes_on_the_results": {"notes": ["The conductivity isn't settled, since at 600 K the calculated widths of its phonons are on average 66.2% of their frequencies, counting none as over 100%, and we trust this perturbation theory only up to 8%. Without four-phonon scattering, whose calculated rates are unsure once they are so high, the mean width would be 27.4%. The fitted force constants give no imaginary phonon.", "The solution itself came to 0.82 W/(m K), as a mean over directions. That and the figures below may be far off, and count as no values. In our tests, crystals that were too anharmonic mostly came out at 0.4 to 0.9 times their measured conductivities, but CuI at 4 times. The force constants were fitted to the forces in 118 randomly displaced supercells, with Born charges found by perturbation theory with r²SCAN.", "By direction, the solution came to 0.83 W/(m K) along a, 0.76 along b and 0.86 along c.", "The heat capacity is 3.68 MJ/(m³ K). In displacements as large as classical thermal motion's, the cubic forces are 27% of the harmonic ones. The strongest bonds set that figure, which says little of a loosely held atom. Over all the modes, most of which carry little heat, the phonons' widths are on average 66.2% of their frequencies, and would be 27.4% without four-phonon scattering. Four-phonon collisions make 54% of the scattering of those that carry the heat.", "Half of the heat is carried by phonons below 348 cm⁻¹, and nine tenths below 598, in a spectrum that reaches 681. Half is carried by free paths of over 0.20 nm, in modes that hold 3.4% of the heat capacity. Half is carried by phonons that are faster than 2.3 km/s, and half by those that live longer than 0.09 ps. These medians follow whichever modes still carry the heat, so more scattering can raise them.", "By frequency, in steps of 100 cm⁻¹ from zero, the shares of the heat are 36, 5, 6, 9, 18, 17 and 10%. By branch, counted from the lowest at each wavevector, the first 6 carry 7, 19, 10, 2, 1 and 1%, and the other 30 together 61%.", "These are the 8 modes with the largest shares of the heat on this mesh of 810 wavevectors, each with its number of equivalent wavevectors, its frequency, speed and lifetime, and their joint share: branch 2 at q = (0, 1/5, 0), ×2, 22 cm⁻¹, 3.0 km/s, 3.3 ps, 3.4%; branch 3 at q = (1/9, 0, −1/9), ×2, 32 cm⁻¹, 4.5 km/s, 0.78 ps, 1.8%; branch 2 at q = (1/9, 1/5, 0), ×4, 32 cm⁻¹, 3.0 km/s, 1.0 ps, 1.8%; branch 2 at q = (1/9, 1/5, −1/9), ×4, 30 cm⁻¹, 2.8 km/s, 0.96 ps, 1.4%; branch 2 at q = (0, 1/5, 1/9), ×4, 33 cm⁻¹, 3.0 km/s, 0.79 ps, 1.4%; branch 3 at q = (0, 0, 1/9), ×2, 42 cm⁻¹, 5.6 km/s, 0.35 ps, 1.2%; branch 1 at q = (0, 0, 1/9), ×2, 18 cm⁻¹, 2.8 km/s, 1.4 ps, 1.2%; branch 3 at q = (0, 1/5, 0), ×2, 37 cm⁻¹, 5.0 km/s, 0.39 ps, 1.1%. The modes nearest Γ also stand for the longer waves that the mesh misses, so their shares, and those of the lowest frequencies, depend on the mesh. The four-phonon rates are sampled at random, so the lifetime and share of a mode that is scattered mostly that way can be far off.", "It would be 54% higher without four-phonon scattering, the same with one isotope of each element, and the same by relaxation times. Tunnelling between modes gives 84% of it, or 0.69 W/(m K), which is left out of the shares of the heat above. In grains of 100 nm, whose walls scatter every phonon, it is 0.82 W/(m K), or 100% as much. That includes 0.69 W/(m K) of tunnelling, which was calculated again with the walls' scattering added to the modes' widths. Of the heat in those grains, tunnelling aside, half is carried below 352 cm⁻¹ and nine tenths below 598, and the lowest three branches carry 35%. With tunnelling, the conductivity within such a grain is 0.83 W/(m K) along a, 0.76 along b and 0.86 along c. Tunnelling isn't calculated again for the mean values without four-phonon scattering and with one isotope of each element, but is held at 0.69 W/(m K).", "By the fitted force constants, the lowest optical mode at Γ is 80 cm⁻¹, moving the atoms mostly along a, with 73% of its kinetic energy on Pb and 23% on Li (17% on Li2); and the lowest mode of the waves that double the cell, at q = (1/2, 1/2, 1/2), is 36 cm⁻¹, with 63% of its kinetic energy on Pb, 20% on Li (20% on Li2) and 17% on O (11% on O1). Under 40 cm⁻¹ the fit can be off by tens of cm⁻¹, and can hide a weak instability. A mode can be low because its atoms are heavy, so these shares needn't show which atom is held most loosely.", "At 600 K its phonons are strongly damped. Heat then also shifts their frequencies, which is left out, and can change the value by a third or more. This cell is nearly made up of copies of a smaller one, whose branches it folds together, so tunnelling's share isn't settled. In our test, on structures that a learned potential relaxed and with its forces, practically pure MgO, Si and AlN in cells of 16 to 64 atoms got 11 to 25% less conductivity than in their own cells, and up to 22% of it counted as tunnelling, against under 1%.", "A separate calculation of its harmonic spectrum, by frozen waves, found no imaginary mode at its own wavevectors.", "The remaining notes are on the crystal's structure and ground state.", "Learned potentials relaxed some other structures of this formula and put them higher, and DFT didn't calculate them, so one may still be lower."]}, "run_times": {"this_property": ["Drawing of randomly displaced supercells: 2 s on 4 vCPUs (AMD EPYC).", "r²SCAN single point, 86 runs: from 6 s (60 atoms, 9 k-points) to 17 s (60 atoms, 12 k-points) on 16 vCPUs, summing to 13 min.", "r²SCAN single point, 36 runs: from 10 s (36 atoms, 12 k-points) to 21 s (48 atoms, 9 k-points) on 4 vCPUs (AMD EPYC), summing to 9.1 min.", "r²SCAN DFPT permittivity and Born charges with their ground state (12 atoms, 5×5×5 k-mesh, further k-points of its own for the field's response): 29 s on 16 vCPUs (AMD EPYC).", "phono3py and FourPhonon, phonon Boltzmann transport with three-phonon scattering and randomly sampled four-phonon processes, after a fit of force constants to given forces (12 atoms, 810 three-phonon q-points): 7.4 min on 16 vCPUs (AMD EPYC).", "Together these used 6.1 vCPU-hours."]}}